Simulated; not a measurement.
{"formula": "RbMg4AsP2", "space_group": "P4/mmm", "property": "refractive index and optical absorption", "method": {"name": "r²SCAN+rVV10 by independent particles, moved to HSE06's gap, without excitons, local fields, phonons or spin–orbit coupling", "program": "dft", "known_error": "In our tests on 54 crystals with direct gaps over 1.2 eV, it missed the refractive index measured below the gap by 3% on average, while Abbe numbers were about a quarter too high, and absorption near the edge was often only half the measured."}, "notes": ["The onsets share the error of HSE06's gap. In our tests on 150 semiconductors to which it gave 1 to 4 eV, HSE06 missed the measured gap by 0.3 eV on average, and was up to about 1 eV too narrow in ionic ones.", "The remaining notes are on the crystal's structure and ground state.", "The gap in r²SCAN+rVV10 is typically 20 to 30% too narrow, by our tests."], "structure": {"cell": {"a": 4.376, "c": 10.302}, "sites": [["Rb", "1a", 0, 0, 0], ["Mg", "4i", 0, 0.5, 0.3365], ["As", "1b", 0, 0, 0.5], ["P", "2h", 0.5, 0.5, 0.2148]], "relaxed_in": "r²SCAN+rVV10", "starting_structure": "a calculated one from the Alexandria database"}, "values": {"refractive_index_at_long_wavelengths": 2.54, "electronic_permittivity": 6.46, "refractive_index_at_589_nm": 2.8, "refractive_index_at_589_nm_by_polarisation": {"across c": 2.82, "along c": 2.77}, "birefringence_at_long_wavelengths": 0.035, "birefringence_at_589_nm": 0.056, "abbe_number": null, "onset_of_direct_absorption_at_1_per_μm_eV": 2.37, "onset_above_band_gap_eV": 0.62, "onset_of_direct_absorption_at_10_per_μm_eV": 3.34, "direct_absorption_at_589_nm_per_μm": 0, "efficiency_of_an_ideal_solar_cell_0.5_μm_thick_by_direct_absorption_percent": 10.0}, "ground_state": {"method": "r²SCAN+rVV10", "program": "dft", "energy_above_hull_meV_per_atom": 37, "magnetic_order": "none"}, "notes_on_the_results": {"notes": ["Every transition is moved up by 0.29 eV, which makes the least direct gap 2.09 eV, as in HSE06. The band gap in HSE06 is 1.75 eV, and without phonons nothing is absorbed between the two.", "The transition across r²SCAN+rVV10's least direct gap, at Γ, is weak: its Kane energy 2|p|²/m is 0.01 eV, as a mean over polarisations (0.00 across c and 0.03 along c). The first transition at that point whose mean Kane energy is 1 eV or more lies 0.17 eV higher.", "Some polarisation reaches 1 per μm at 2.30 eV, and at 2.76 eV all of them do, a spread of 0.46 eV. By axis, it is first reached at 2.30 eV across c and 2.76 eV along c. In between, the strongest absorption falls back to 2.0 per μm, at 2.76 eV.", "Up to 9 eV, the mean ε₂, smoothed by 0.1 eV, has a peak of 16 at 4.4 eV.", "The mean index rises by 0.2302 from 656 to 486 nm, for an Abbe number of 7.8, which doesn't count, since the crystal absorbs at or near those wavelengths.", "Sunlight (AM1.5G) offers 21.1 mA/cm² above the band gap of 1.75 eV, of which a film 500 nm thick on a mirror, with no reflection at its front, absorbs 7.6 by direct transitions. With only the radiative loss of a perfect absorber with that gap, a film's efficiency would be 10.0%. With so indirect a gap a real film also absorbs with a phonon's help, as silicon does, and could be far more efficient."]}, "run_times": {"this_property": ["HSE06 single point with band energies (8 atoms, 72 k-points, bands at 4 k-points): 8 s on 16 vCPUs (Intel Xeon).", "r²SCAN+rVV10 single point with independent-particle optics (8 atoms, 100 k-points, 50-point k-mesh for the optics, 74 bands, k·p interpolation between the k-points): 94 s on 4 vCPUs (Intel Xeon).", "r²SCAN+rVV10 single point with independent-particle optics (8 atoms, 100 k-points, 1 k-point for the optics, 15 empty bands): 15 s on 4 vCPUs (Intel Xeon).", "Together these used 9.4 vCPU-minutes."]}}